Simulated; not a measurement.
{"formula": "C7H8O4", "space_group": "P2_1/c", "property": "refractive index and optical absorption", "method": {"name": "r²SCAN+rVV10 by independent particles, moved to HSE06's gap, without excitons, local fields, phonons or spin–orbit coupling", "program": "dft", "known_error": "In our tests on three crystals of molecules or rare-gas atoms the refractive index was 6 to 9% too high, partly because their relaxed cells are denser than the measured ones."}, "notes": ["Local fields, which are strong in a molecule or a molecular ion, would lower the index most along its bonds, and can halve the birefringence, though they hardly changed a carbonate's.", "The onsets rest on HSE06's gap, which is too narrow in such crystals, and leave out excitons, which lower a real edge and so take back much of that error, or reverse it. In our two tests, that gap lay 0.3 and 0.4 eV above the measured edge of absorption.", "Coordinates of k are in the reciprocal axes of the conventional cell.", "The remaining notes are on the crystal's structure and ground state.", "In a crystal of molecules, the gap in r²SCAN+rVV10 was typically 35 to 45% narrower than by G₀W₀ in our tests."], "values": {"refractive_index_at_long_wavelengths": 1.62, "electronic_permittivity": 2.62, "refractive_index_at_589_nm": 1.63, "refractive_index_at_589_nm_by_polarisation": {"along c": 1.56, "along b": 1.65, "perpendicular to the bc plane": 1.69}, "birefringence_at_long_wavelengths": 0.126, "birefringence_at_589_nm": 0.133, "abbe_number": 59, "onset_of_direct_absorption_at_1_per_μm_eV": 6.37, "onset_above_band_gap_eV": 0.09, "onset_of_direct_absorption_at_10_per_μm_eV": 7.19, "direct_absorption_at_589_nm_per_μm": 0, "efficiency_of_an_ideal_solar_cell_0.5_μm_thick_by_direct_absorption_percent": 0.0}, "structure": {"cell": {"a": 9.347, "b": 6.335, "c": 11.26, "beta": 95.21}, "sites": [["C", "4e", 0.0351, 0.0342, 0.3487], ["C", "4e", 0.1933, 0.0587, 0.3466], ["C", "4e", 0.2199, 0.2299, 0.9028], ["C", "4e", 0.2531, 0.032, 0.2231], ["C", "4e", 0.2758, 0.6106, 0.9288], ["C", "4e", 0.3584, 0.6538, 0.7374], ["C", "4e", 0.4136, 0.6455, 0.869], ["H", "4e", 0.1662, 0.0097, 0.1533], ["H", "4e", 0.2119, 0.7552, 0.9245], ["H", "4e", 0.2904, 0.5598, 0.0216], ["H", "4e", 0.3089, 0.1777, 0.2035], ["H", "4e", 0.3009, 0.6973, 0.2194], ["H", "4e", 0.4427, 0.6416, 0.6767], ["H", "4e", 0.4689, 0.712, 0.4024], ["H", "4e", 0.4857, 0.5105, 0.8857], ["O", "4e", 0.0179, 0.6919, 0.0841], ["O", "4e", 0.0475, 0.0971, 0.6925], ["O", "4e", 0.0982, 0.1599, 0.95], ["O", "4e", 0.3261, 0.1239, 0.9167]], "relaxed_in": "r²SCAN+rVV10", "starting_structure": "a measured one from the Crystallography Open Database"}, "ground_state": {"method": "r²SCAN+rVV10", "program": "dft", "energy_above_hull_meV_per_atom": 335, "magnetic_order": "none"}, "notes_on_the_results": {"notes": ["Every transition is moved up by 1.57 eV, which makes the least direct gap 6.36 eV, as in HSE06. The band gap in HSE06 is 6.27 eV, and without phonons nothing is absorbed between the two.", "The transition across r²SCAN+rVV10's least direct gap, at a point near k = (0.33, 0.47, 0), is weak: its Kane energy 2|p|²/m is 0.01 eV, as a mean over polarisations. Several states lie at each end, and the Kane energy is summed over those at one end. The first transition at that point whose mean Kane energy is 1 eV or more lies 0.90 eV higher.", "Some polarisation reaches 1 per μm at 6.36 eV, and at 6.79 eV all of them do, a spread of 0.43 eV. The first polarisation lies at 31° from a and the last at 26° from c, 27° apart. In between, the strongest absorption falls back to 0.19 per μm, at 6.69 eV.", "Up to 13 eV, the mean ε₂, smoothed by 0.1 eV, has peaks of 2.5 at 7.3 eV, 2.0 at 8.3 eV, 2.0 at 9.7 eV and 2.6 at 11.2 eV.", "The remaining notes are on the crystal's structure and ground state.", "Its volume ends 6% smaller than in the measured structure from which it began. The calculation leaves out thermal and zero-point expansion."]}, "run_times": {"this_property": ["HSE06 single point with band energies (76 atoms, 12 k-points, bands at 7 k-points): 34 s on 32 vCPUs (AMD EPYC).", "r²SCAN+rVV10 single point with independent-particle optics (76 atoms, 32 k-points, 16-point k-mesh for the optics, 290 bands, k·p interpolation between the k-points): 55 s on 16 vCPUs (Intel Xeon).", "r²SCAN+rVV10 single point with independent-particle optics (76 atoms, 32 k-points, 1 k-point for the optics, 118 empty bands): 32 s on 16 vCPUs (AMD EPYC).", "Together these used 41 vCPU-minutes."]}}